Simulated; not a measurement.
{"formula": "Nd4Ni3O10", "space_group": "P2_1/c", "property": "orbital make-up of the electronic states", "method": {"name": "r²SCAN+U (U = 2.4 eV on Ni), with Löwdin's projections of the states", "program": "our DFT code", "known_error": "In our tests on eleven compounds of Cr to Ni, VASP's U, which acts on other orbitals than our DFT code's, gave the d states 1 to 9 points more of the valence edge, in one made the lowest empty state another band's, and moved the d states' centre up by up to 0.4 eV and the anion's p down by up to 0.6 in the five where those were compared, while another choice of orbitals often changes a share by 10 to 60% of itself."}, "notes": ["Our DFT code projects the states on free atoms' orbitals, made orthogonal by Löwdin's method, and our own script averages over energy, so counts and shares are approximate.", "A shell's centre is the mean energy of the middle 80% of its filled states, over all its element's atoms, and its marks are the means around their 10% and 90% points. Its count includes its share of the bonds, so a formally empty shell has one too.", "What a shell has below the lowest energy that is counted, as in the 2s bands of N, O and F, is left out, so its count can be short.", "Energies are from the Fermi level, and states are counted down to −12 eV. A shell may have gaps between its marks, so its centre is a mean and needn't be a level. Weight in a distant band can pull a mark far out, and the centre too.", "The U lowers the filled states of the shell that it acts on and raises the empty ones, so these figures depend on its size.", "Densities of states are of both spins, and are converged to about 5%, except beside narrow peaks and in dips. Those at the Fermi level are averaged over about 0.1 eV, so beside a steep edge they take in its tail.", "The rest of the states lies in shells that aren't named, such as most elements' outer s, or in no orbital, as between the atoms. Most metals' empty p shells aren't projected on, so their neighbours' counts and shares take in part of that weight.", "The d shell of Nd is wide enough to take in part of the neighbours' states, so its weight in the filled states and at the Fermi level can be too high.", "The remaining notes are on the crystal's structure and ground state.", "A measured crystal that otherwise matches it is reported with a distortion to a lower symmetry, which the calculated one lacks.", "Nd is calculated as trivalent, with its 4f electrons held in the core, so their moment and levels are left out. Its PAW file is pslibrary's, regenerated with an added f projector that was set by agreement with VASP.", "r²SCAN+U can choose the wrong magnetic order, or give one to a crystal that really has none."], "caution": "The crystal's structure or ground state is in some doubt; see the notes after the results.", "values": {"filled_shells": {"Nd 5d": {"electrons_per_atom": 1.2, "centre_eV": -3.63, "lower_mark_eV": -5.7, "upper_mark_eV": -1.8}, "Ni 3d": {"electrons_per_atom": 8.1, "centre_eV": -3.81, "lower_mark_eV": -6.0, "upper_mark_eV": -1.5}, "O 2p": {"electrons_per_atom": 5.0, "centre_eV": -3.22, "lower_mark_eV": -5.7, "upper_mark_eV": -1.5}}, "states_at_the_fermi_level_per_eV_per_atom": 0.12, "mean_states_per_eV_per_atom_in_ranges_from_the_fermi_level": {"−1.5 to 0 eV": 0.3, "−0.3 to 0 eV": 0.11, "0 to 0.3 eV": 0.098, "0 to 1.5 eV": 0.078}, "shares_at_the_fermi_level_percent": {"O 2p": 63, "Ni 3d": 30, "Nd 5d": 2, "the rest": 5}, "states_at_the_fermi_level_per_eV_per_atom_of_its_element": {"Nd 5d": 0.008, "Ni 3d": 0.2, "O 2p": 0.13}}, "structure": {"cell": {"a": 14.046, "b": 5.478, "c": 5.377, "beta": 101.57}, "sites": [["Nd", "4e", 0.1371, 0.5052, 0.0335], ["Nd", "4e", 0.3987, 0.5145, 0.2022], ["Ni", "2a", 0, 0, 0], ["Ni", "4e", 0.2792, 0.0035, 0.1321], ["O", "4e", 0.023, 0.7135, 0.224], ["O", "4e", 0.1358, 0.0752, 0.0772], ["O", "4e", 0.2631, 0.7404, 0.3642], ["O", "4e", 0.2997, 0.2417, 0.4012], ["O", "4e", 0.4343, 0.555, 0.7092]], "relaxed_in": "r²SCAN+U (U = 2.4 eV on Ni)", "starting_structure": "a measured one from the Crystallography Open Database"}, "ground_state": {"method": "r²SCAN+U", "program": "our DFT code", "energy_above_hull_meV_per_atom": 3, "magnetic_order_without_4f_moments": "ferromagnetic", "kind_of_order_is_decided_in_this_method": false}, "notes_on_the_results": {"notes": ["Within 1.5 eV of the Fermi level the density of states, per eV and atom and averaged over about 0.1 eV, is highest (1.20) at the lower end of that range. Within 1.5 eV of the Fermi level it is lowest (0.007) at the upper end of that range.", "The remaining notes are on the crystal's structure and ground state.", "The crystal's relaxation began in space group P2_1/c with 68 atoms in the primitive cell, and ended within 0.03 Å of a smaller cell in that group.", "The magnetic order is undecided, since the lowest states are too close to rank with confidence.", "The electrons with a U may settle in several states, and this is the lowest that a search found in this cell.", "The crystal comes out as a metal with its U, which suits insulators: a U favours moments, and an order of charges or orbitals that would open a gap can be missed."]}, "run_times": {"this_property": ["Our DFT code, r²SCAN+U single point with density of states (68 atoms, 147 k-points, 432-point k-mesh for the density of states, spin-polarised): 19 min on 32 vCPUs (Intel Xeon)."]}}